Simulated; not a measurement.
{"series": "TiCpCl3* + H* → TiCpCl2* + HCl* (Cp is cyclopentadienyl, C5H5), on the clean faces of conductors", "what_changes": "the face", "about": "These values are gathered from the members' own records, and the series may have further members that aren't given here. A pair of members is compared in the methods that have both. The methods disagree on it if two put it in opposite orders, each by more than any stated margin, and it's otherwise too close to tell if one is within that margin. Signs are counted likewise. A percentage is null where the mean size is within the margin. Agreement between methods doesn't show that they're right.", "quantities": [{"quantity": "the reaction's energy, in eV", "methods_and_checks": ["Plane-wave PAW DFT. rev-vdW-DF2 made the structures and vibrations, from starts that learned potentials proposed, and r²SCAN+rVV10, optB88-vdW and RPBE are single points on those structures. optB88-vdW is close kin to rev-vdW-DF2, so their agreement shows little, and RPBE has no dispersion, so it binds large fragments too weakly. A star marks what is adsorbed. Each fragment is alone in its cell on a clean face, where a film that grows is crowded and rough. Energies are electronic, with no zero-point energy unless they say so. Against 9 binding energies of H, O and small molecules on Ru, Rh and Ir, derived from measurements, the mean absolute error was 0.33 eV (29% of the mean size) in rev-vdW-DF2, 0.49 (43%) in r²SCAN+rVV10, 0.33 (29%) in optB88-vdW and 0.29 (25%) in RPBE. In rev-vdW-DF2, all of them were too strong. RPBE's error is mostly that of NH₃ and two alkanes, which it binds too weakly or not at all. In rev-vdW-DF2, 7 differences between them of over 0.2 eV (0.61 on average) were 25% off, and 100% had the right sign. So rev-vdW-DF2 missed our pass mark (0.2 eV and 25%, with differences under 50% off and 85% right in sign). Trends between faces are barely tested. No measured case had a halogen, a precursor or a large ligand, or was on Mo or a compound. In all 26 whole reactions that were checked against tabulated enthalpies (of metal halides, carbonyls and RuO₄), all four methods put the way from the gaseous precursor to the film too far uphill, by a mean 1.6 to 1.9 eV a molecule (47% to 57% of the mean size). Their spread doesn't show this error, and how it's shared among the steps is unknown."], "members": [{"member": "Al₃Ti(110)", "note": "TiCpCl3* is taken as it lands from the gas, with no full bond from its Ti to the slab. A form with one may be much lower, and may be the one in which it lands on another face. TiCpCl3* has a moment in r²SCAN+rVV10 that differs from rev-vdW-DF2's by over 2 μB, so that energy may include the slab's own magnetism. TiCpCl2* has a moment in r²SCAN+rVV10 that differs from rev-vdW-DF2's by over 2 μB, so that energy may include the slab's own magnetism.", "rev-vdW-DF2": 0.46, "r²SCAN+rVV10": 0.54, "optB88-vdW": 0.6, "RPBE": 0.65}, {"member": "C49-TiSi₂(021)", "note": "TiCpCl3* is taken as it lands from the gas, with no full bond from its Ti to the slab. A form with one may be much lower, and may be the one in which it lands on another face. TiCpCl2* moves an atom of the slab by 1.26 Å, so it doesn't simply lie on the face as that was cut.", "rev-vdW-DF2": -0.28, "r²SCAN+rVV10": 0.02, "optB88-vdW": -0.26, "RPBE": -0.03}, {"member": "C54-TiSi₂(111)", "note": "TiCpCl3* is taken as it lands from the gas, with no full bond from its Ti to the slab. A form with one may be much lower, and may be the one in which it lands on another face.", "rev-vdW-DF2": 0.76, "r²SCAN+rVV10": 0.85, "optB88-vdW": 0.85, "RPBE": 1.03}, {"member": "TiSi(210)", "rev-vdW-DF2": 0.72, "r²SCAN+rVV10": 0.75, "optB88-vdW": 0.83, "RPBE": 0.6}, {"member": "Ti₅Si₃(0001)", "note": "TiCpCl3* is taken as it lands from the gas, with no full bond from its Ti to the slab. A form with one may be much lower, and may be the one in which it lands on another face. TiCpCl3* has no spin in r²SCAN+rVV10, which would make the slab a stronger magnet. Its energy includes rev-vdW-DF2's change with spin less the clean slab's, of -0.01 eV. TiCpCl3* had the program's warning on its electronic state: unconfirmed state. H* has no spin in r²SCAN+rVV10, which would make the slab a stronger magnet. Its energy includes rev-vdW-DF2's change with spin less the clean slab's, of -0.03 eV. H* had the program's warning on its electronic state: changed order, unconfirmed state. TiCpCl2* has no spin in r²SCAN+rVV10, which would make the slab a stronger magnet. Its energy includes rev-vdW-DF2's change with spin less the clean slab's, of -0.05 eV. TiCpCl2* had the program's warning on its electronic state: unconfirmed state. TiCpCl2* has a ring that lies on the slab, and holds its Ti by only one carbon, so it's well on the way to splitting. HCl* has no spin in r²SCAN+rVV10, which would make the slab a stronger magnet. Its energy includes rev-vdW-DF2's change with spin less the clean slab's, of -0.01 eV. HCl* had the program's warning on its electronic state: unconfirmed state.", "rev-vdW-DF2": 1.06, "r²SCAN+rVV10": 1.28, "optB88-vdW": 1.28, "RPBE": 1.54}, {"member": "γ-TiAl(110)", "note": "TiCpCl3* is taken as it lands from the gas, with no full bond from its Ti to the slab. A form with one may be much lower, and may be the one in which it lands on another face. TiCpCl3* has a moment, but r²SCAN+rVV10 would make the whole slab a magnet. So that method ran without spin, and its energy includes rev-vdW-DF2's change with spin, of -0.10 eV. TiCpCl3* has a moment in RPBE that differs from rev-vdW-DF2's by over 2 μB, so that energy may include the slab's own magnetism. TiCpCl2* has a moment, but r²SCAN+rVV10 would make the whole slab a magnet. So that method ran without spin, and its energy includes rev-vdW-DF2's change with spin, of -0.02 eV. TiCpCl2* has a moment in RPBE that differs from rev-vdW-DF2's by over 2 μB, so that energy may include the slab's own magnetism.", "rev-vdW-DF2": 0.79, "r²SCAN+rVV10": 0.84, "optB88-vdW": 0.94, "RPBE": 1.05}]}, {"quantity": "the barrier, as the rise from the reactants to the highest of them, the top and the products, in eV"}]}